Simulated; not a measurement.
{"formula": "La2PdCu3Sb4", "space_group": "P-4m2", "property": "electric field gradients and quadrupole couplings", "method": {"name": "r²SCAN", "program": "our DFT code", "known_error": "In our tests on 74 crystals, 83 quadrupole couplings of various elements lay typically 10% from the measured ones, and within 25% four times in five, though small ones can be far off."}, "notes": ["The gradients are for atoms at rest. Vzz is the tensor's principal value of largest size. A coupling is the size of eQVzz/h, for the isotope's tabulated quadrupole moment Q (Stone, IAEA, INDC(NDS)-0833, 2021). A site's number counts its element's sites in the structure's order.", "Spin–orbit coupling is left out, which can move the gradients at and beside Sb. In our tests it moved some heavy elements' by next to nothing, and Bi's in Bi₂Se₃ by over half.", "The gradient at Pd is what is left of large parts that cancel. In our repeats of gradients over 0.3 × 10²¹ V/m² that passed our other checks, our DFT code's and VASP's sizes differed by over a quarter at 3 of 36 sites of Pd and 12 of 55 of Pt."], "caution": "Some of these results are doubtful; see the notes after them.", "structure": {"cell": {"a": 4.599, "c": 10.476}, "sites": [["La", "2g", 0, 0.5, 0.2378], ["Pd", "1a", 0, 0, 0], ["Cu", "1b", 0.5, 0.5, 0], ["Cu", "2g", 0, 0.5, 0.6271], ["Sb", "1c", 0.5, 0.5, 0.5], ["Sb", "1d", 0, 0, 0.5], ["Sb", "2g", 0, 0.5, 0.867]], "relaxed_in": "r²SCAN", "starting_structure": "a calculated one from the Alexandria database"}, "values": {"sites": {"La": {"Vzz_1e21_V_per_m2": -1.92, "asymmetry": 0.9, "isotope": "139La", "quadrupole_coupling_size_MHz": 9.55, "highest_NQR_line_MHz": 1.87}, "Pd": {"Vzz_1e21_V_per_m2": -1.55, "asymmetry": 0.0, "isotope": "105Pd", "quadrupole_coupling_size_MHz": 24.8, "highest_NQR_line_MHz": 7.44}, "Cu1": {"Vzz_1e21_V_per_m2": -0.56, "asymmetry": 0.0, "Vzz_axis": "along c", "isotope": "63Cu", "quadrupole_coupling_size_MHz": 2.98, "highest_NQR_line_MHz": 1.49}, "Cu2": {"Vzz_1e21_V_per_m2": -1.59, "asymmetry": 0.18, "Vzz_axis": "along c (towards a neighbouring Sb)", "isotope": "63Cu", "quadrupole_coupling_size_MHz": 8.44, "highest_NQR_line_MHz": 4.24}, "Sb1": {"Vzz_1e21_V_per_m2": -22.6, "asymmetry": 0.0, "isotope": "121Sb", "quadrupole_coupling_size_MHz": 297, "highest_NQR_line_MHz": 89.1}, "Sb2": {"Vzz_1e21_V_per_m2": -23.2, "asymmetry": 0.0, "isotope": "121Sb", "quadrupole_coupling_size_MHz": 305, "highest_NQR_line_MHz": 91.4}, "Sb3": {"Vzz_1e21_V_per_m2": -3.89, "asymmetry": 0.16, "isotope": "121Sb", "quadrupole_coupling_size_MHz": 51.1, "highest_NQR_line_MHz": 15.3}}}, "ground_state": {"method": "r²SCAN", "program": "our DFT code", "energy_above_hull_meV_per_atom": 56, "magnetic_order": "none"}, "notes_on_the_results": {"notes": ["By Löwdin's projections, Cu1's d orbitals hold 9.78 electrons, and dxy + dx²−y² − (dxz + dyz)/2 − dz² is +0.01, with z along the axis of Vzz; Cu2's d orbitals hold 9.75 electrons, and dxy + dx²−y² − (dxz + dyz)/2 − dz² is 0.00, with z along the axis of Vzz. These counts move charge from anions to cations, so they compare only between sites with like neighbours, and to about 0.03 electron. A positive imbalance makes Vzz more positive, but uneven p orbitals, which aren't counted, often outweigh it.", "At La, Pd, Sb1, Sb2 and Sb3, a coarser mesh of k-points may change the gradient by up to a quarter, or by 0.04 × 10²¹ V/m² where it is small.", "Where the asymmetry is near 1, Vzz's sign and axis say little."]}, "run_times": {"this_property": ["Our DFT code, r²SCAN single point with electric field gradients (10 atoms, 1,800 k-points): 39 s on 16 vCPUs (AMD EPYC).", "Our DFT code, r²SCAN single point with electric field gradients (10 atoms, 800 k-points): 72 s on 4 vCPUs (AMD EPYC).", "Our DFT code, r²SCAN single point (10 atoms, 384 k-points): 61 s on 4 vCPUs (AMD EPYC).", "Together these used 19 vCPU-minutes."]}}